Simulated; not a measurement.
{"property": "capture of carriers at a defect's level", "host": "crystalline InGaZnO₄, with Ga and Zn ordered in rows", "formula": "InGaZnO4", "space_group": "P2/m", "defect": "N on a site of O next to N on a site of O", "symbol": "N_O–N_O", "level": "(+2/+1)", "lies_on": "site 1 of O's 4 kinds (2 Ga and 2 Zn at a mean 1.99 Å in the crystal) and site 4 of O's 4 kinds (3 In and 1 Zn at a mean 2.12 Å in the crystal)", "method": "Every value is calculated by DFT, and not measured, in our plane-wave PAW DFT code. Each is under its method's name: the screened hybrid HSE06; DD-r²SCAN, which is r²SCAN with a share of 1/ε∞ = 0.247 of unscreened exact exchange; the middle-range hybrid HISS; or plain r²SCAN, whose gap is too narrow. The cell has 168 sites, on r²SCAN's lattice, with one mean-value k-point and smooth cutoffs centred on 510 eV (HSE06 and HISS) and 540 eV (DD-r²SCAN and r²SCAN). Each charge's start came from a search of many sites, shapes and spins in r²SCAN and HSE06, on an earlier build. HSE06 relaxed those starts. To find two states that a downhill path joins, one charge's structure is then given the other charge and relaxed. Each method relaxed both states at those spins, and followed each along the line through the minima, with closed shells kept unpolarised. Lower electronic states were searched for at both minima's structures, and not at the other points. The points take a looser SCF tolerance than the default, which moved a test's energy by under 0.2 meV. Where the carrier leaves its orbital on the defect, the difference of the two curves is extended as a straight line. Levels have Kumagai and Oba's correction (Phys. Rev. B 89, 195205), and count from that method's own band edges. The ions beyond the cell are added, as a second vibration that a point charge displaces, to the relaxation energies, Huang–Rhys factors, light, barriers and cross-sections. Cross-sections follow Alkauskas, Yan and Van de Walle (Phys. Rev. B 90, 075202), on each method's anharmonic curves. All take HSE06's electron–phonon coupling with the bands within 26 meV of the edge, uncorrected for the cell's charge, and a point charge's Sommerfeld factor at HSE06's harmonic mean mass. That analysis is by our own code. There is no spin–orbit coupling, dispersion term, vibrational entropy or narrowing of the gap by vibrations.", "lab_check": {"result": "This kind missed most of the marks that were set before it was compared with measurements. Only its levels passed. The figures are HSE06's, mostly for Si, Ge and GaN, and no gate oxide or silicon nitride was checked.", "levels": "Passed in HSE06 and DD-r²SCAN, and missed in the other two. 55 of 57 were found, and missed by 0.13 eV on average (10% of the gap), and by up to 0.67. DD-r²SCAN's missed by 0.13, HISS's by 0.18 and r²SCAN's by 0.28. Differences within a host missed by 0.14 eV, which is 90% of their mean size, though those over 0.2 eV had the right sign in 93% of pairs. The only three in oxides (Ga₂O₃ and ZnO) were all about 0.4 eV too shallow (34 to 71% of their depth). HSE06's gaps of GaN and AlN are 8% too narrow, and the other hybrids' 5 to 16% too wide. Oxides' gaps may be further off.", "relaxation_energies": "Missed. 20 were too large by 0.17 eV on average (53% of the measured mean), as an offset and not a factor, and the other hybrids' were larger still. In GaN about 0.07 eV of that comes from how the measured ones are defined. Changes within a host were good to 28%, and those over 0.1 eV had the right sign in 96% of pairs. Ten phonon energies were 37% too low, largely as they leave out the ions beyond the cell.", "light": "Missed. All 16 energies were too low, by 0.45 eV on average (17%; DD-r²SCAN's missed by 12% and HISS's by 11%) and by up to 1.3 in ZnO, though changes over 0.2 eV within a host all had the right sign. Ten widths in GaN were within 11% on average, but their order was unreliable.", "cross_sections": "Missed badly. 30 of 44 got a value. The 16 that release under three times their relaxation energy were off by a median factor of 10, and by up to 10⁵. The other 14 were off by a median factor of about 6,000, and by up to 10¹⁰ or more, nearly all too low, as were all 7 at attractive centres.", "barriers": "Missed. The cross-sections' own had a value for only 11, which missed by 0.02 eV on average, or as much as their size. Of the 16 classical barriers on the curves, 8 were under 0.1 eV, and the rest were 0.12 to 2.3 eV. So a high barrier or a small cross-section here doesn't show that the real capture is slow."}, "known_error": "A random sample, of 69 levels of 25 defects, was repeated in HSE06 in a cell about twice as large, at one k-point. In gaps over 2 eV the levels moved by 0.3% of the gap on average, the relaxation energies by 1.5% of their mean and the barriers by 5% of theirs. In narrower gaps those were 1.3%, 7% and 27%, the last mostly in a few cases. Cross-sections typically moved under twofold, but at worst by over 10⁵ (in Ge). By the later, fuller set of those repeats, about one in nine distances between the minima, and one in seven Huang–Rhys factors, moved by 10% or more. Searching 26 crossings in all coordinates changed their barriers by about 20% of their mean, and lowered 5 by over 0.1 eV. In a small cell, VASP's HSE06 repeated 172 sums of the two relaxation energies to 0.3% of their mean in the wider gaps, and to 0.5% in the narrower. In one more it ended in another electronic state, and was 55% higher. A barrier that rests on an extended curve is rough. Searching 61 defects again, with three times the random moves, found a lower state at 7 of their 183 stable charges (4%).", "definitions": "Q is the mass-weighted distance along the straight line from the higher charge's minimum (x = 0) to the lower's (x = 1). A charge's relaxation energy is its energy at the other's structure above its own minimum. Its phonon energy is from the cell's curvature along Q about that minimum, and its Huang–Rhys factor counts the phonons in its relaxation. A barrier on the curves is the least classical energy at which the two states meet, with the carrier at its band's edge. Tunnelling or a crossing off the line can make a real activation energy far lower, and a repulsive centre's field adds to it. Marcus's is (released − λ)²/4λ, for the mean relaxation energy λ, where the two are within twofold. A capture is inverted if it releases more than the final charge's relaxation energy. Light's energies are vertical ones, between the level and that band's edge. They're given where they lie in the gap and both charges keep the carrier on the defect, and don't show that it glows. A width is at half height, for a Gaussian. It takes one vibration along the line for all those in the cell, and so is narrower than they would give wherever soft and stiff ones both take part. A cross-section is for direct capture by many phonons alone, into one final structure, and is the coefficient over √(3kT/m), with the density-of-states mass. It leaves out capture through excited or hydrogen-like states, other vibrations, Auger capture and light, so a real one can be far larger. The carrier is taken to be in its band, though many oxides trap holes by themselves. A host's atom between the sites, with an empty site beside it, has sometimes just swung aside by about 1 Å, with its bonds whole. A small v is a vacancy.", "notes_with_values_in_HSE06_unless_they_name_another_method": ["Some of these results are doubtful; see the notes after them."], "band_gap_eV": {"HSE06": 3.02, "DD-r²SCAN": 4.08, "HISS": 4.04, "r²SCAN": 1.79}, "level_above_valence_band_eV": {"HSE06": 2.63, "DD-r²SCAN": 3.29, "HISS": 3.28, "r²SCAN": 1.66}, "distance_between_the_minima_u½Å": {"HSE06": 3.25, "DD-r²SCAN": 3.0, "HISS": 3.09, "r²SCAN": 3.92}, "longest_move_of_an_atom_Å": {"HSE06": 0.25, "DD-r²SCAN": 0.23, "HISS": 0.24, "r²SCAN": 0.3}, "part_of_each_relaxation_energy_from_ions_beyond_the_cell_eV": 0.26, "states": [{"charge": 2, "net_spin_μB": 2, "structure_in_HSE06": "One N lies between the sites, with 1 N at 1.28 Å, 1 Zn at 2.01 Å and 1 In at 2.22 Å. One N lies 0.61 Å from a 4-fold site of O, with 1 N at 1.28 Å, 1 Ga at 2.01 Å and 2 Zn at 2.09 to 2.18 Å. A 4-fold site of O is empty, 1.26 Å from the N and 2.53 Å from the N. Those two atoms are 1.28 Å apart.", "relaxation_energy_eV": {"HSE06": 1.18, "DD-r²SCAN": 1.24, "HISS": 1.3, "r²SCAN": 1.09}, "phonon_energy_meV": {"HSE06": 27, "DD-r²SCAN": 30, "HISS": 30, "r²SCAN": 21}, "Huang_Rhys_factor": {"HSE06": 38.0, "DD-r²SCAN": 36.0, "HISS": 39.0, "r²SCAN": 43.0}}, {"charge": 1, "net_spin_μB": 1, "structure_in_HSE06": "One N lies between the sites, with 1 N at 1.40 Å, 1 Zn at 2.07 Å and 1 In at 2.10 Å. One N lies 0.70 Å from a 4-fold site of O, with 1 N at 1.40 Å, 1 Ga at 1.96 Å and 2 Zn at 1.97 to 2.06 Å. A 4-fold site of O is empty, 1.05 Å from the N and 2.39 Å from the N. Those two atoms are 1.40 Å apart.", "relaxation_is_a_rough_one_from_an_extended_curve_in": "HSE06, DD-r²SCAN and r²SCAN", "relaxation_energy_eV": {"HSE06": 1.18, "DD-r²SCAN": 1.25, "HISS": 1.3, "r²SCAN": 1.08}, "phonon_energy_meV": {"HSE06": 28, "DD-r²SCAN": 31, "HISS": 32, "r²SCAN": 22}, "Huang_Rhys_factor": {"HSE06": 36.0, "DD-r²SCAN": 35.0, "HISS": 36.0, "r²SCAN": 40.0}}], "electron_capture": {"reaction": "N_O–N_O(+2) + e⁻ → N_O–N_O(+1)", "centre": "attractive", "energy_released_eV": {"HSE06": 0.39, "DD-r²SCAN": 0.79, "HISS": 0.76, "r²SCAN": 0.13}, "barrier_rests_on_an_extended_curve_in": "DD-r²SCAN and r²SCAN", "barrier_on_the_curves_eV": {"DD-r²SCAN": 0.04, "HISS": 0.06}, "Marcus's_barrier_eV": {"HSE06": 0.13, "DD-r²SCAN": 0.04, "HISS": 0.06, "r²SCAN": 0.21}, "absorbed_light_that_frees_the_carrier_eV": {"HSE06": 1.57, "DD-r²SCAN": 2.04, "HISS": 2.06, "r²SCAN": 1.21}, "doubts_on_the_cross_section": "An attractive centre often captures much faster through its hydrogen-like states.", "direct_multiphonon_cross_section_at_300_K_cm²": {"HSE06": 3e-16, "DD-r²SCAN": 1e-14, "HISS": 5.7e-15, "r²SCAN": 1.5e-17}, "its_range_among_the_hybrids_in_decades": 1.5, "in_HSE06": {"coupling_eV_per_u½Å": 0.02, "coupling_taken_at": "N_O–N_O(+1)", "Sommerfeld_factor_at_300_K": 14.0, "coefficient_at_300_K_cm³_per_s": 6.9e-09, "cross_section_cm²": {"150 K": 4.1e-17, "450 K": 6.6e-16}, "its_activation_energy_near_300_K_eV": 0.06}}, "hole_capture": {"reaction": "N_O–N_O(+1) + h⁺ → N_O–N_O(+2)", "centre": "repulsive", "energy_released_eV": {"HSE06": 2.63, "DD-r²SCAN": 3.29, "HISS": 3.28, "r²SCAN": 1.66}, "barrier_on_the_curves_eV": {"r²SCAN": 0.09}, "Marcus's_barrier_eV": {"HSE06": 0.44, "DD-r²SCAN": 0.84, "HISS": 0.76, "r²SCAN": 0.08}, "emitted_light_eV": {"HSE06": 1.45, "DD-r²SCAN": 2.04, "HISS": 1.98, "r²SCAN": 0.58}, "its_width_at_0_K_eV": {"HSE06": 0.48, "DD-r²SCAN": 0.51, "HISS": 0.52, "r²SCAN": 0.44}, "direct_multiphonon_cross_section_at_300_K_cm²": {"HSE06": "under 1e-24", "DD-r²SCAN": "under 1e-24", "HISS": "under 1e-24", "r²SCAN": 4.7e-21}, "in_HSE06": {"coupling_eV_per_u½Å": 0.0066, "coupling_taken_at": "N_O–N_O(+1)", "Sommerfeld_factor_at_300_K": 0.00055}}, "agreement_between_methods": {"the_level_lies": {"in the gap's upper half": "HSE06, DD-r²SCAN, HISS and r²SCAN"}, "the_lower_barrier_on_the_curves_is": {"the electron's": "HSE06, DD-r²SCAN and HISS", "the hole's": "r²SCAN"}, "the_electron's_capture_is": {"not inverted": "HSE06, DD-r²SCAN, HISS and r²SCAN"}, "the_hole's_capture_is": {"inverted": "HSE06, DD-r²SCAN, HISS and r²SCAN"}, "range_of_λ_among_the_hybrids_as_percent_of_its_mean": 9}, "atoms_in_HSE06": {"orbital_that_takes_the_carrier": "By Löwdin's projections at x = 0.5 and one k-point, which can make like atoms differ, it has 35% on N2 (mostly p), 35% on N1 (mostly p) and 5% on In1 (mostly s), and 1% on the half of the atoms that is furthest from the defect.", "bonds_and_near_distances_that_change_most_Å_from_+2_to_+1": ["Zn1–N2 2.180 → 1.966", "In1–N1 2.222 → 2.100", "N1–N2 1.279 → 1.399", "Zn1–O7 2.018 → 2.100", "Ga1–O6 2.130 → 2.207", "Ga2–O8 2.263 → 2.200"], "columns": "atom | place at x = 0, in Å from the defect's middle | move to x = 1, in Å | moments at x = 0 and 1, in μB | Bader charges likewise", "nearest_atoms": ["N1 | 0.05 -0.02 -0.06 | -0.10 0.02 -0.22 | 0.86 0.57 | -0.58 -0.79", "N2 | 0.77 -0.41 0.92 | -0.13 0.09 -0.03 | 0.63 0.21 | -0.74 -1.00", "Ga1 | 2.55 0.49 1.12 | -0.11 -0.06 -0.07 | 0.08 0.03 | 1.96 1.92", "Zn1 | -1.09 0.59 1.48 | 0.05 -0.04 -0.03 | 0.08 0.02 | 1.32 1.31", "Zn2 | 0.85 -2.49 1.07 | -0.01 0.13 -0.03 | 0.07 0.05 | 1.34 1.32", "In1 | 0.98 -0.60 -2.00 | 0.01 0.02 -0.01 | 0.07 0.02 | 1.95 1.91", "In2 | -2.57 -0.61 -2.00 | 0.08 0.02 0.11 | 0.01 0.01 | 1.94 1.94", "In3 | -0.77 2.49 -1.98 | 0.02 -0.05 0.07 | 0.01 0.02 | 1.94 1.94", "O1 | -2.36 1.32 -2.88 | 0.01 -0.01 0.00 | 0.00 0.00 | -1.30 -1.31", "O2 | 0.81 1.36 -2.79 | 0.03 0.05 -0.06 | 0.01 0.00 | -1.29 -1.30", "O3 | 2.65 0.47 -0.82 | 0.05 0.02 -0.04 | 0.03 0.00 | -1.32 -1.33", "O4 | -0.81 -1.42 -2.92 | -0.01 -0.02 -0.03 | 0.01 0.01 | -1.31 -1.32", "O5 | 0.89 -2.52 -0.93 | 0.01 -0.04 -0.01 | 0.02 0.01 | -1.30 -1.30", "O6 | 2.35 0.39 3.24 | -0.03 -0.01 0.01 | 0.01 0.01 | -1.33 -1.32", "O7 | -0.71 0.48 3.46 | -0.05 0.01 0.07 | 0.01 0.00 | -1.33 -1.34", "O8 | -0.85 2.33 -5.14 | -0.01 0.00 -0.05 | 0.00 0.00 | -1.34 -1.34", "Ga2 | -0.84 2.32 -7.41 | -0.01 0.01 0.01 | 0.00 0.00 | 1.99 1.99"]}, "curves_in_HSE06": {"columns": "x | Q in u½Å | the cell's energy in eV above its own minimum, of N_O–N_O(+2) | of N_O–N_O(+1). Brackets mark a point that the curve leaves out, as one charge's electrons are changing their state there or before it, and a dash one that wasn't obtained.", "points": ["-1.85 | -6.02 | 2.296 | (2.946)", "-1.29 | -4.20 | 1.367 | (2.027)", "-0.83 | -2.69 | 0.589 | (1.261)", "-0.39 | -1.28 | 0.136 | (0.815)", "0.00 | 0.00 | 0.000 | (0.680)", "0.25 | 0.81 | 0.056 | 0.527", "0.50 | 1.63 | 0.227 | 0.240", "0.75 | 2.44 | 0.513 | 0.061", "1.00 | 3.25 | 0.917 | 0.000", "1.38 | 4.48 | 1.753 | 0.150", "1.75 | 5.70 | 2.845 | 0.614", "2.12 | 6.90 | 4.175 | 1.416", "2.50 | 8.12 | (5.516) | 2.621"]}, "host_crystal": {"primitive_cell_Å": ["6.6346 0.0248 0.0275", "-1.6479 2.8543 0.0000", "1.6985 0.9806 8.6074"], "supercell_matrix": [[-2, -3, 1], [0, 3, -1], [-1, -3, -1]], "nearest_image_Å": 13.2, "means_over_directions_in_r²SCAN": {"optical_permittivity": 4.05, "static_permittivity": 11.9, "mean_longitudinal_optical_phonon_meV": 70}, "masses_of_one_band_and_valley_in_HSE06": {"electron": {"density_of_states": 0.25, "harmonic_mean": 0.25}, "hole": {"density_of_states": 2.1, "harmonic_mean": 1.7}}}, "notes_on_the_results": {"notes_with_values_in_HSE06_unless_they_name_another_method": ["In N_O–N_O(+2), N has left its site.", "In the search for starts N_O–N_O(+2) had another spin within 0.1 eV, so its spin is undecided.", "This N_O–N_O(+1) lies 0.57 eV above the lowest that was found at that charge, which lies on site 1 of O's 4 kinds (2 Ga and 2 Zn at a mean 1.99 Å in the crystal) and site 1 of O's 4 kinds (2 Ga and 2 Zn at a mean 1.99 Å in the crystal). The level between the two charges' lowest states, which needs a change of site, is at 2.06 eV from the valence band's edge.", "In N_O–N_O(+1), N has left its site.", "At the other charge's structure N_O–N_O(+1) has a lower electronic state than the one whose values are given: by 0.06 eV in HISS (net spin 3 μB)."]}, "run_times": ["HSE06 relaxation and search for lower electronic states in our DFT code, 4 runs (168 atoms): 27 to 69 s each on one H100.", "HSE06 in our DFT code: both charges' relaxations, the points of both curves, and the searches for lower electronic states (168 atoms): 271 s on one H100.", "HSE06 relaxation of the perfect supercell, and band edges in the primitive cell, in our DFT code (168 atoms): 20 s on one H200.", "HSE06 electron–phonon couplings with the band edges in our DFT code (168 atoms): 114 s on one H100.", "DD-r²SCAN in our DFT code: both charges' relaxations, the points of both curves, and the searches for lower electronic states (168 atoms): 431 s on one H100.", "DD-r²SCAN relaxation of the perfect supercell, and band edges in the primitive cell, in our DFT code (168 atoms): 27 s on one H200.", "HISS in our DFT code: both charges' relaxations, the points of both curves, and the searches for lower electronic states (168 atoms): 326 s on one H100.", "HISS relaxation of the perfect supercell, and band edges in the primitive cell, in our DFT code (168 atoms): 41 s on one H200.", "r²SCAN in our DFT code: both charges' relaxations, the points of both curves, and the searches for lower electronic states (168 atoms): 1,634 s on 32 vCPUs (AMD EPYC 9755).", "r²SCAN relaxation of the perfect supercell, and band edges in the primitive cell, in our DFT code (168 atoms): 18 s on 32 vCPUs (AMD EPYC)."]}